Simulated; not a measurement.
{"formula": "TaNb5Ru4", "space_group": "C2/m", "property": "relaxed structure and formation energy", "method": {"name": "r²SCAN", "program": "dft", "known_error": "On alloys and other crystals with few anions or none in our tests, it missed measured formation enthalpies by 0.05 eV per atom and volumes by 1.5% on average. Its competing phases and elements may have used any of our builds. Put on one zero, their energies agreed within 0.13 meV per atom in nine of ten, but about one magnetic run in fifty ended in another state."}, "notes": ["A learned potential took the relaxation's first steps, and DFT finished it. No distortion of lower symmetry was looked for, except any that an order of spins or orbitals brings, so the crystal may be unstable against one.", "The values with spin–orbit coupling rest on a further run, with no atom moved. All the others leave it out.", "The hull is built from a list of measured and predicted phases of these elements, in the same method. Most of those were relaxed by a learned potential and then loosely by DFT, which in a few left the potential's cell as it was.", "In our tests the cohesive energies of 22 transition metals missed by 0.4 eV per atom on average, and a compound carries its elements' errors in proportion.", "The states at the Fermi level are averaged over about 0.1 eV.", "A label such as Nb1 counts that element's sites, in the structure's order.", "The formation energy is relative to bcc Ta, bcc Nb and hcp Ru.", "Our list of phases has no other structure of this formula, so none was compared."], "structure": {"cell": {"a": 13.473, "b": 4.481, "c": 5.536, "beta": 105.87}, "sites": [["Ta", "2a", 0, 0, 0], ["Nb", "2c", 0, 0, 0.5], ["Nb", "4i", 0.1985, 0, 0.798], ["Nb", "4i", 0.4007, 0, 0.5997], ["Ru", "4i", 0.202, 0, 0.2975], ["Ru", "4i", 0.3985, 0, 0.0903]], "relaxed_in": "r²SCAN", "before_relaxation": {"source": "a calculated one from the Alexandria database", "space_group": "C2/m", "cell": {"a": 13.551, "b": 4.523, "c": 5.566, "beta": 105.91}, "sites": [["Ta", "2a", 0, 0, 0], ["Nb", "2c", 0, 0, 0.5], ["Nb", "4i", 0.1992, 0, 0.7989], ["Nb", "4i", 0.3998, 0, 0.5979], ["Ru", "4i", 0.2011, 0, 0.2958], ["Ru", "4i", 0.3994, 0, 0.0912]]}}, "values": {"formation_energy_eV_per_atom": -0.29, "energy_above_hull_meV_per_atom": 24, "cohesive_energy_eV_per_atom": 6.82, "band_gap_eV": 0.0, "states_at_fermi_level_per_eV_per_atom": 0.69, "unenhanced_sommerfeld_coefficient_mJ_per_K2_per_mol_of_atoms": 1.63, "density_g_per_cm3": 10.84, "volume_Å3_per_atom": 16.08, "magnetic_order": "none", "formation_energy_with_spin_orbit_eV_per_atom": -0.293, "band_gap_with_spin_orbit_eV": 0.0, "states_at_fermi_level_with_spin_orbit_per_eV_per_atom": 0.69, "dimensions_of_bonding": 3, "is_polar": false, "nearest_neighbours_Å": {"Nb–Ru": 2.72, "Nb–Nb": 2.73, "Ta–Ru": 2.74}, "neighbours": {"Ta": "6 Ru (4 at 2.74 and 2 at 2.77 Å) and 8 Nb (2 at 2.77, 2 at 3.17 and 4 at 3.18 Å)", "Nb1": "6 Nb (2 at 2.73 and 4 at 2.74 Å), 2 Ta at 2.77 Å and 6 Ru (2 at 3.21 and 4 at 3.22 Å)", "Nb2": "6 Nb (1 at 2.73, 2 at 3.17 and 3 at 3.20 Å), 7 Ru (3 at 2.74, 3 at 2.75 and 1 at 2.78 Å) and 1 Ta at 3.17 Å", "Nb3": "6 Ru at 2.72 to 2.81 Å, 6 Nb (2 at 2.74 and 4 at 3.16 to 3.20 Å) and 2 Ta at 3.18 Å", "Ru1": "8 Nb (7 at 2.74 to 2.78 and 1 at 3.21 Å), 1 Ta at 2.77 Å and 5 Ru (2 at 3.14, 1 at 3.16 and 2 at 3.18 Å)", "Ru2": "8 Nb (6 at 2.72 to 2.81 and 2 at 3.22 Å), 2 Ta at 2.74 Å and 4 Ru (2 at 3.14 and 2 at 3.16 Å)"}, "lowest_mixture_of_other_formulas": [{"formula": "Nb2Ru", "space_group": "P-3m1", "share_of_atoms": 0.6, "formation_energy_eV_per_atom": -0.275, "structure_is_from": "OQMD"}, {"formula": "TaNb5Ru6", "space_group": "Immm", "share_of_atoms": 0.24, "formation_energy_eV_per_atom": -0.335, "structure_is_by_analogy": true}, {"formula": "TaRu", "space_group": "P2/m", "share_of_atoms": 0.16, "formation_energy_eV_per_atom": -0.429, "structure_is_from": "our own calculations"}], "energy_above_that_mixture_meV_per_atom": 24}, "notes_on_the_results": {"notes": ["No lower state came from starting with parallel or opposed spins."]}, "run_times": {"relaxation_and_ground_state": ["The learned potential PET-MAD, first guess at the structure, which DFT may not use (10 atoms): 10 s on 4 vCPUs (AMD EPYC).", "r²SCAN single point, 3 runs (10 atoms): from 11 s (240 k-points, light settings) to 17 s (60 k-points, spin-polarised) on 4 vCPUs (AMD EPYC), summing to 40 s.", "r²SCAN single point, 9 runs: from 6 s (10 atoms, 200 k-points, spin-polarised, light settings) to 20 s (20 atoms, 100 k-points, spin-polarised, light settings) on 16 vCPUs (AMD EPYC), summing to 1.9 min.", "r²SCAN relaxation (10 atoms, 240 k-points, 7 steps): 16 s on 16 vCPUs (AMD EPYC).", "r²SCAN single point with band energies (10 atoms, 315 k-points, bands at 433 k-points): 15 s on 16 vCPUs (AMD EPYC).", "r²SCAN single point with density of states (10 atoms, 128 k-points, 1,024-point k-mesh for the density of states): 11 s on 16 vCPUs (AMD EPYC).", "r²SCAN+SOC single point with density of states (10 atoms, 128 k-points, 1,024-point k-mesh for the density of states): 52 s on 16 vCPUs (AMD EPYC).", "Together these used 59 vCPU-minutes."]}}